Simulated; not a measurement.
{"formula": "C14H7N4O12Rb", "space_group": "P-1", "property": "refractive index and optical absorption", "method": {"name": "r²SCAN+rVV10 by independent particles, moved to HSE06's gap, without excitons, local fields, phonons or spin–orbit coupling", "program": "dft", "known_error": "In our tests on 54 crystals with direct gaps over 1.2 eV, it missed the refractive index measured below the gap by 3% on average, while Abbe numbers were about a quarter too high, and absorption near the edge was often only half the measured."}, "notes": ["Local fields would lower the index and the absorption most for light polarised perpendicular to its layers. In our tests on four layered semiconductors, that index less the one within the layers was 0.2 to 0.6 too high, so a large birefringence may be half the real one, and a small one many times too small or of the wrong sign.", "The onsets share the error of HSE06's gap. In our tests on 150 semiconductors to which it gave 1 to 4 eV, HSE06 missed the measured gap by 0.3 eV on average, and was up to about 1 eV too narrow in ionic ones.", "Coordinates of k are in the reciprocal axes of the conventional cell.", "The remaining notes are on the crystal's structure and ground state.", "The gap in r²SCAN+rVV10 is typically 20 to 30% too narrow, by our tests."], "values": {"refractive_index_at_long_wavelengths": 1.77, "electronic_permittivity": 3.14, "refractive_index_at_589_nm": 1.82, "refractive_index_at_589_nm_by_polarisation": {"at 36° from b": 1.59, "at 14° from c": 1.87, "at 54° from a": 1.99}, "birefringence_at_long_wavelengths": 0.357, "birefringence_at_589_nm": 0.396, "abbe_number": 19, "onset_of_direct_absorption_at_1_per_μm_eV": 3.69, "onset_above_band_gap_eV": 0.1, "onset_of_direct_absorption_at_10_per_μm_eV": 4.56, "direct_absorption_at_589_nm_per_μm": 0, "efficiency_of_an_ideal_solar_cell_0.5_μm_thick_by_direct_absorption_percent": 0.5}, "structure": {"cell": {"a": 9.187, "b": 9.38, "c": 11.234, "alpha": 69.32, "beta": 84.05, "gamma": 69.27}, "sites": [["Rb", "2i", 0.0967, 0.2364, 0.1334], ["C", "2i", 0.021, 0.4177, 0.7836], ["C", "2i", 0.0407, 0.3022, 0.6096], ["C", "2i", 0.1108, 0.3062, 0.7118], ["C", "2i", 0.1204, 0.1884, 0.5524], ["C", "2i", 0.2614, 0.2016, 0.7512], ["C", "2i", 0.2689, 0.0795, 0.5911], ["C", "2i", 0.2884, 0.5373, 0.9766], ["C", "2i", 0.3373, 0.0908, 0.69], ["C", "2i", 0.3686, 0.6209, 0.2817], ["C", "2i", 0.3705, 0.7196, 0.1574], ["C", "2i", 0.4005, 0.582, 0.76], ["C", "2i", 0.4022, 0.4783, 0.8848], ["C", "2i", 0.4846, 0.675, 0.0738], ["C", "2i", 0.4857, 0.4711, 0.3207], ["O", "2i", 0.0871, 0.423, 0.8722], ["O", "2i", 0.0798, 0.714, 0.595], ["O", "2i", 0.1106, 0.0671, 0.4086], ["O", "2i", 0.1213, 0.5027, 0.252], ["O", "2i", 0.1333, 0.8989, 0.1833], ["O", "2i", 0.2036, 0.6792, 0.9482], ["O", "2i", 0.2517, 0.9694, 0.0068], ["O", "2i", 0.2961, 0.4257, 0.0877], ["O", "2i", 0.3744, 0.4162, 0.5172], ["O", "2i", 0.4096, 0.7624, 0.5076], ["O", "2i", 0.4398, 1.0024, 0.1871], ["O", "2i", 0.44, 0.1176, 0.3233], ["N", "2i", 0.0447, 0.1803, 0.448], ["N", "2i", 0.243, 0.8735, 0.1122], ["N", "2i", 0.497, 0.9825, 0.729], ["N", "2i", 0.4836, 0.3669, 0.4525], ["H", "2i", 0.075, 0.6141, 0.4238], ["H", "2i", 0.2153, 0.4673, 0.1563], ["H", "2i", 0.3173, 0.2059, 0.8292], ["H", "2i", 0.2804, 0.6596, 0.3457], ["H", "2i", 0.3285, -0.0085, 0.5455], ["H", "2i", 0.3121, 0.7008, 0.7274], ["H", "2i", 0.482, 0.756, 0.9772]], "relaxed_in": "r²SCAN+rVV10", "starting_structure": "a measured one from the Crystallography Open Database"}, "ground_state": {"method": "r²SCAN+rVV10", "program": "dft", "energy_above_hull_meV_per_atom": 505, "magnetic_order": "none"}, "notes_on_the_results": {"notes": ["Every transition is moved up by 1.27 eV, which makes the least direct gap 3.61 eV, as in HSE06. The band gap in HSE06 is 3.59 eV, and without phonons nothing is absorbed between the two.", "The transition across r²SCAN+rVV10's least direct gap, at a point near k = (0.38, 0.25, −0.15), is forbidden or nearly so: its Kane energy 2|p|²/m is under 0.01 eV. The first transition at that point whose mean Kane energy is 1 eV or more lies 1.21 eV higher.", "Some polarisation reaches 1 per μm at 3.63 eV, and at 4.29 eV all of them do, a spread of 0.66 eV. The first polarisation lies at 48° from b and the last at 28° from a, 62° apart. In between, the strongest absorption falls back to 0.79 per μm, at 3.86 eV.", "Up to 11 eV, the mean ε₂, smoothed by 0.1 eV, has 5 peaks, of which the lowest in energy and the most prominent are 4.0 at 5.0 eV, 4.2 at 6.0 eV, 1.2 at 7.8 eV and 1.1 at 9.1 eV.", "The remaining notes are on the crystal's structure and ground state.", "Its volume ends 8% smaller than in the measured structure from which it began. The calculation leaves out thermal and zero-point expansion."]}, "run_times": {"this_property": ["HSE06 single point with band energies (76 atoms, 8 k-points, bands at 6 k-points): 43 s on 32 vCPUs (AMD EPYC).", "r²SCAN+rVV10 single point with independent-particle optics (76 atoms, 3×3×3 k-mesh, 360 bands, k·p interpolation between the k-points): 71 s on 16 vCPUs (AMD EPYC).", "r²SCAN+rVV10 single point with independent-particle optics (76 atoms, 3×3×3 k-mesh, 1 k-point for the optics, 101 empty bands): 61 s on 16 vCPUs (AMD EPYC).", "Together these used 58 vCPU-minutes."]}}